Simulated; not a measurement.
{"formula": "C10H15As5Cu2FeI2", "space_group": "P-1", "property": "Bader charges", "method": {"name": "r²SCAN+rVV10, with Bader's analysis of the density", "program": "our DFT code", "known_error": "In our tests on over 100 crystals, our DFT code's and VASP's mean charges of an element differed by 0.01 e in the median, and by about 0.3 e at most, in perchlorates, where our DFT code's match a calculation with all the electrons."}, "notes": ["Sites are numbered by element in the order of the structure's list, and are given only where an element's atoms differ by 0.05 e or more.", "A Bader charge is not an oxidation state: in a salt it's usually smaller, and in an alloy it also counts how the atoms share the space.", "Our own script averages the atoms' charges, and gives any maximum of the density on a bond between two like atoms of a non-metal or metalloid to those atoms.", "The values leave out spin–orbit coupling.", "The remaining notes are on the crystal's structure and ground state.", "r²SCAN binds monovalent Cu in halides too weakly against divalent Cu and the metal, by 0.3 to 0.5 eV for each Cu atom in our tests against measurement. So it makes the real CuCl, CuBr and CuI unstable, and halides with less Cu too stable.", "r²SCAN+rVV10 puts Cu's and Ag's filled d levels too high, so such a compound's gap is typically 0.6 to 1.1 eV too narrow, and can close."], "structure": {"cell": {"a": 8.311, "b": 10.793, "c": 11.477, "alpha": 71.62, "beta": 82.79, "gamma": 78.48}, "sites": [["Fe", "2i", 0.2309, 0.282, 0.2888], ["Cu", "2i", 0.1212, 0.0454, 0.1037], ["Cu", "2i", 0.4397, 0.9335, 0.8955], ["C", "2i", 0.0458, 0.7105, 0.4855], ["C", "2i", 0.0419, 0.439, 0.2985], ["C", "2i", 0.076, 0.3543, 0.4199], ["C", "2i", 0.1193, 0.5257, 0.7572], ["C", "2i", 0.1881, 0.4894, 0.2411], ["C", "2i", 0.203, 0.5859, 0.1166], ["C", "2i", 0.2448, 0.3514, 0.4369], ["C", "2i", 0.313, 0.4356, 0.3269], ["C", "2i", 0.3335, 0.2806, 0.5504], ["C", "2i", 0.4814, 0.4679, 0.3092], ["As", "2i", 0.0568, 0.1158, 0.2894], ["As", "2i", 0.1343, 0.2697, 0.0966], ["As", "2i", 0.2847, 0.0478, 0.4101], ["As", "2i", 0.413, 0.2854, 0.1001], ["As", "2i", 0.4885, 0.8648, 0.7082], ["H", "2i", 0.0121, 0.1974, 0.5781], ["H", "2i", 0.104, 0.6445, 0.4308], ["H", "2i", 0.1041, 0.4922, 0.8575], ["H", "2i", 0.1427, 0.7335, 0.5273], ["H", "2i", 0.14, 0.5629, 0.05], ["H", "2i", 0.1467, 0.6859, 0.119], ["H", "2i", 0.1975, 0.4446, 0.7286], ["H", "2i", 0.1842, 0.6099, 0.7303], ["H", "2i", 0.2834, 0.1925, 0.6048], ["H", "2i", 0.3311, 0.5881, 0.0825], ["H", "2i", 0.3236, 0.3449, 0.6089], ["H", "2i", 0.433, 0.6134, 0.6358], ["H", "2i", 0.4643, 0.2496, 0.5293], ["H", "2i", 0.4714, 0.5104, 0.7869], ["H", "2i", 0.4804, 0.5559, 0.3376], ["I", "2i", 0.1354, 0.0842, 0.8585], ["I", "2i", 0.3969, 0.8629, 0.1426]], "relaxed_in": "r²SCAN+rVV10", "starting_structure": "a measured one from the Crystallography Open Database"}, "values": {"mean_charges_e": {"Fe": 0.6, "Cu": 0.39, "C": -0.06, "As": -0.08, "H": 0.03, "I": -0.43}, "charges_of_unlike_sites_e": {"C1": -0.01, "C2": -0.11, "C3": -0.11, "C4": -0.01, "C5": -0.11, "C6": -0.02, "C7": -0.11, "C8": -0.11, "C9": -0.01, "C10": 0.0}, "mean_basin_volumes_Å3": {"Fe": 9.8, "Cu": 14.9, "C": 9.4, "As": 28.7, "H": 6.9, "I": 43.2}}, "ground_state": {"method": "r²SCAN+rVV10", "program": "our DFT code", "energy_above_hull_meV_per_atom": 80, "magnetic_order": "none"}, "notes_on_the_results": {"notes": ["The basins leave out 2% of the cell, where the density is under 0.001 electrons per bohr³."]}, "run_times": {"this_property": ["Our DFT code, r²SCAN+rVV10 single point with Bader charges (70 atoms, 45 k-points): 80 s on 16 vCPUs (AMD EPYC)."]}}